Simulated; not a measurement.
{"formula": "C8H10O8P2U", "space_group": "P2_1/c", "property": "magnetic ground state among collinear orders", "method": {"name": "r²SCAN+rVV10", "program": "dft", "known_error": "On compounds of Ce, Yb and the actinides in our tests, it told rightly whether a magnet has a net moment or is an antiferromagnet in 29 of 41, and gave moments to 30 of 43 that have no magnetic order."}, "notes": ["The values leave out spin–orbit coupling.", "The gap in r²SCAN+rVV10 is typically 20 to 30% too narrow, by our tests.", "With spin–orbit coupling a gap in r²SCAN+rVV10 is usually too narrow, so it needn't be nearer the real one than the gap without."], "caution": "Some of these results are doubtful; see the notes after them.", "values": {"magnetic_order": "none", "kind_of_order_is_decided_in_this_method": true, "net_moment_μB_per_formula_unit": 0.0}, "structure": {"cell": {"a": 10.985, "b": 6.29, "c": 8.98, "beta": 95.02}, "sites": [["U", "2a", 0, 0, 0], ["H", "4e", 0.1569, 0.0524, 0.475], ["H", "4e", 0.3127, 0.1547, 0.8698], ["H", "4e", 0.3453, 0.6615, 0.1669], ["H", "4e", 0.4045, 0.6032, 0.7504], ["H", "4e", 0.4342, 0.1373, 0.5605], ["C", "4e", 0.358, 0.7481, 0.2727], ["C", "4e", 0.3947, 0.0859, 0.9265], ["C", "4e", 0.4301, 0.62, 0.391], ["C", "4e", 0.4638, 0.2037, 0.0341], ["P", "4e", 0.2065, 0.6821, 0.8132], ["O", "4e", 0.0488, 0.23, 0.4746], ["O", "4e", 0.1336, 0.6165, 0.3375], ["O", "4e", 0.1495, 0.5411, 0.6883], ["O", "4e", 0.2247, 0.5489, 0.962]], "relaxed_in": "r²SCAN+rVV10", "starting_structure": "a measured one from the Crystallography Open Database"}, "ground_state": {"method": "r²SCAN+rVV10", "program": "dft", "energy_above_hull_meV_per_atom": 112}, "notes_on_the_results": {"notes": ["Its volume ends 5% smaller than in the measured structure from which it began.", "No moments survive from a start with parallel spins."]}}